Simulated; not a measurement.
{"subject": "β-Ga₂O₃ with Y on 4.17% of the Ga sites (1.6×10²¹ cm⁻³)", "series": ["Dopants on 4.17% of the Ga sites of β-Ga₂O₃ (1.6×10²¹ cm⁻³)", "Y on Ga in β-Ga₂O₃"], "host": {"name": "β-Ga₂O₃", "space_group": "C2/m", "conventional_vectors_ang": {"a": [12.256, 0.0, 0.005], "b": [0.0, 3.04, 0.0], "c": [-1.389, 0.0, 5.641]}, "about": "Its lattice was relaxed beforehand in our DFT code, with r²SCAN.", "conduction_edge_at": "Γ", "valence_edge_at": "a point 0.70 Å⁻¹ from Γ"}, "cell": {"about": "One neutral dopant in a periodic cell with the undoped lattice, so the dopants form an ordered array, all of them substitutional, with no pairs, clusters or compensating defects. It doesn't show whether so much can be dissolved, or how much of it would be active in a real sample. In particular, one neutral dopant can't form a negative DX centre by taking another's electron.", "formula": "Ga23O36Y", "nearest_dopants_apart_ang": 8.7, "vectors_ang": [[4.74, 4.56, 5.643], [-4.74, 4.56, -5.643], [-7.517, 4.56, 5.638]]}, "structure": {"method": "r²SCAN in VASP 6.6.1 (our patched build), on a k-mesh of 3×3×3, through Γ, with our own optimiser. PBEsol first relaxed 12 starts with no symmetry in a cell of 60 atoms: the dopant on each of the 2 distinct sites, and on the best one or two, with its neighbours moved out or in, with a bond broken in either of two ways, and shaken. r²SCAN then relaxed the lowest few there, each with the symmetry that it nearly had, and the best once more with no symmetry and a bond stretched. A form with less symmetry is taken only if it's lower by about 0.03 eV. In r²SCAN, a dopant whose valence differs from the replaced atom's began with a moment, and unless one is given lost it, or was lower without it. A hybrid's own relaxation, which wasn't run, might trap a carrier that this leaves free.", "site": "Ga 4i, beside 6 O", "point_group": "m", "keeps_the_site's_symmetry": true, "dopant's_move_ang": 0.2, "bonds_ang": ["O 2.124", "O 2.142", "O 2.142", "O 2.246", "O 2.298", "O 2.298"], "the_replaced_atom's_bonds_ang": ["O 1.938", "O 1.945", "O 1.945", "O 2.012", "O 2.073", "O 2.073"], "atoms_near_the_dopant_ang": ["Y 0.000 0.000 0.000", "O 2.119 0.000 0.143", "O -0.536 1.766 1.087", "O -0.536 -1.766 1.087", "O -2.042 0.000 -0.934", "O 0.122 1.629 -1.616", "O 0.121 -1.629 -1.616", "O 1.027 0.000 2.843", "Ga -0.037 3.090 -0.209", "Ga -0.037 -3.090 -0.209", "Ga 0.060 1.579 2.802", "Ga 0.060 -1.579 2.802", "Ga -1.757 1.519 -2.281", "Ga -1.757 -1.518 -2.281", "Ga -3.332 0.000 0.402", "Ga 2.985 -1.564 0.449", "Ga 2.985 1.564 0.449", "O -2.768 0.000 2.162", "O 2.417 0.000 -2.610", "O 1.890 -3.025 0.155", "O 1.890 3.026 0.155", "Ga 1.453 1.541 -2.910", "Ga 1.453 -1.541 -2.910", "O -1.363 0.000 -3.442", "O -1.965 3.074 -0.906", "O -1.965 -3.074 -0.906"], "other_forms": [{"energy_over_it_eV": 0.92, "site": "Ga 4i, beside 4 O", "point_group": "m", "keeps_the_site's_symmetry": true, "dopant's_move_ang": 0.15, "bonds_ang": ["O 2.044", "O 2.072", "O 2.072", "O 2.087"]}]}, "lattice_strain": {"method": "r²SCAN in VASP 6.6.1 (our patched build): the doped cell's stress, less the undoped cell's and corrected for the plane waves' cutoff and the forces left on its atoms, over the host's stiffness. This is the strain that would free the cell, to first order, averaged over the dopant's orientations. It includes the free carriers' own effect. The bands below are at the undoped lattice, and the gap's further change is the undoped host's under this strain, in r²SCAN.", "known_error": "Against measured lattices, for 17 dopants in Si, Ge, diamond, GaAs, GaSb and two oxides, the median error in the strain over the dopants' density was 0.25 Å³, or 9%, with every sign right, which passed our check. In those oxides, Nb's in SrTiO₃ was 1% too large, and Sn's in In₂O₃ 37% too small. It has no layered host.", "mean_linear_strain_percent": 0.661, "by_axis_percent": {"along a": 0.715, "along b": 0.91, "normal to a and b": 0.359}, "linear_strain_over_the_dopants'_density_ang3": 4.17, "gap's_further_change_eV": -0.157}, "bands": {"method": "Each method is a self-consistent run in VASP 6.6.1 (our patched build) on the structure above, with a Gaussian smearing of 0.08 eV and no spin–orbit coupling. Our own script unfolds its orbitals by projecting them on the host's Bloch states. A doped cell's band edge is where most of the weight of the host's edge state has gone, so the dopant's own states may lie in the gap beyond it. Where the dopant splits degenerate states, an edge or valley is the mean of those that fold onto one k-point of the cell. Changes are from the same cell with no dopant, and an edge's own shift is against the mean potential at the cores of the host's atoms beyond the dopant's neighbours. A share on an atom is that of the weight within all the atoms' spheres. Carriers count as free where over half of their orbital (or 35%, if that gives a whole number of them) lies on the host's few states nearest the edge, or nearly all on its nearest dozen, and the edge itself holds some. Two filled orbitals that share one such state evenly count as one. The plane waves reach 430 eV, with the PAW files Ga_d_GW, O_GW and Y_sv. The array folds host states near the conduction edge onto each other, and the dopant's self-consistent potential mixes them. The scattering potential is the root-mean-square matrix element between those that first become nearly level, about 1.21 eV from the edge and 0.67 Å⁻¹ apart, times the cell's volume. Where a second band is nearly level at the same wavevector, the mean includes the element with it too, which may be zero by symmetry. In the Born approximation the rate of scattering between them goes as its square. It isn't a mobility, and says nothing of scattering between other states. It's left out where the dopant mixes them strongly with further levels.", "known_error": "For 11 isovalent dopants in tetrahedral hosts and In₂O₃, HSE06's change of gap, with the lattice free, always had the measured sign, and a median error of 0.02 eV, or 18% (15 to 34% in the meta-GGAs). It missed our check on the differences between one host's dopants. In our tests on F in ZnO and Al in Si, a cutoff of 620 eV with finer grids moved the meta-GGAs' change of gap, Fermi level and mass by at most 1%. For Al in 54 atoms of Si, a finer k-mesh moved HSE06's by 3%, 1% and under 1%. The array's shape matters. For 147 dopants in two shapes of cell, scaled to one concentration, r²SCAN's change of gap differed by a median of 0.012 eV (28% of it), and for one in ten by over 0.04 eV, or more than its own size. ", "HSE06, a screened hybrid": {"k_mesh": "2×2×2, shifted off Γ", "spin": "It was run without spin.", "outcome": "It gives no free carriers.", "undoped_gap_eV": 4.149, "gap_change_eV": 0.161, "conduction_edge": {"shift_eV": 0.145, "weight_kept_percent": 94, "on_the_dopant_percent": 0.9}, "valence_edge": {"shift_eV": -0.016, "weight_kept_percent": 94, "on_the_dopant_percent": 0.4}, "gap_between_the_cell's_filled_and_empty_bands_at_the_k_points_run_eV": 4.305, "conduction_band_at_the_level_that_one_electron_for_each_dopant_would_reach": {"slope_over_the_undoped_band's": 1.0, "with_only_the_seven_nearest_put_down_to_the_array": 0.99, "with_the_array's_own_slowing": 0.97, "weight_kept_percent": 94, "on_the_dopant_percent": 0.8, "mostly_in_its_shell": "s", "on_the_replaced_atom_when_undoped_percent": 2.1}, "scattering_potential_for_electrons_eV_ang3": 43.0}, "r²SCAN, a meta-GGA": {"k_mesh": "4×4×4, shifted off Γ", "spin": "It was run without spin.", "outcome": "It gives no free carriers.", "undoped_gap_eV": 2.964, "gap_change_eV": 0.167, "conduction_edge": {"shift_eV": 0.148, "weight_kept_percent": 93, "on_the_dopant_percent": 0.9}, "valence_edge": {"shift_eV": -0.019, "weight_kept_percent": 94, "on_the_dopant_percent": 0.4}, "gap_between_the_cell's_filled_and_empty_bands_at_the_k_points_run_eV": 3.125, "conduction_band_at_the_level_that_one_electron_for_each_dopant_would_reach": {"slope_over_the_undoped_band's": 1.0, "with_only_the_seven_nearest_put_down_to_the_array": 0.99, "with_the_array's_own_slowing": 0.97, "weight_kept_percent": 94, "on_the_dopant_percent": 0.8, "mostly_in_its_shell": "s", "on_the_replaced_atom_when_undoped_percent": 2.0}, "scattering_potential_for_electrons_eV_ang3": 43.0}, "TASK, a meta-GGA made for band gaps": {"k_mesh": "4×4×4, shifted off Γ", "spin": "It was run without spin.", "outcome": "It gives no free carriers.", "undoped_gap_eV": 4.058, "gap_change_eV": 0.165, "conduction_edge": {"shift_eV": 0.142, "weight_kept_percent": 94, "on_the_dopant_percent": 0.8}, "valence_edge": {"shift_eV": -0.022, "weight_kept_percent": 94, "on_the_dopant_percent": 0.4}, "gap_between_the_cell's_filled_and_empty_bands_at_the_k_points_run_eV": 4.216, "conduction_band_at_the_level_that_one_electron_for_each_dopant_would_reach": {"slope_over_the_undoped_band's": 1.0, "with_only_the_seven_nearest_put_down_to_the_array": 0.99, "with_the_array's_own_slowing": 0.97, "weight_kept_percent": 94, "on_the_dopant_percent": 0.7, "mostly_in_its_shell": "s", "on_the_replaced_atom_when_undoped_percent": 2.1}, "scattering_potential_for_electrons_eV_ang3": 49.0}, "LAK, a meta-GGA made for gaps and bonding": {"k_mesh": "4×4×4, shifted off Γ", "spin": "It was run without spin.", "outcome": "It gives no free carriers.", "undoped_gap_eV": 3.243, "gap_change_eV": 0.17, "conduction_edge": {"shift_eV": 0.151, "weight_kept_percent": 93, "on_the_dopant_percent": 0.9}, "valence_edge": {"shift_eV": -0.02, "weight_kept_percent": 94, "on_the_dopant_percent": 0.4}, "gap_between_the_cell's_filled_and_empty_bands_at_the_k_points_run_eV": 3.407, "conduction_band_at_the_level_that_one_electron_for_each_dopant_would_reach": {"slope_over_the_undoped_band's": 1.0, "with_only_the_seven_nearest_put_down_to_the_array": 0.99, "with_the_array's_own_slowing": 0.97, "weight_kept_percent": 94, "on_the_dopant_percent": 0.8, "mostly_in_its_shell": "s", "on_the_replaced_atom_when_undoped_percent": 2.1}, "scattering_potential_for_electrons_eV_ang3": 43.0}, "agreement": "The methods agree on the number of free carriers. At the undoped lattice the gap widens in HSE06, r²SCAN, TASK and LAK."}, "repeat_in_a_second_code": {"method": "This case was drawn to be run in PBEsol in both VASP and Quantum ESPRESSO 7.5 (PseudoDojo's norm-conserving potentials, at 90 Ry), on the same structure and k-points. That tests the programs and potentials, and not the functional or our unfolding, since both take VASP's weights. Nor are these strains predictions, as the atoms aren't at rest in PBEsol.", "gap_change_eV": {"VASP": 0.17, "Quantum ESPRESSO": 0.171, "difference_percent": 1}, "conduction_band's_slope_over_the_undoped_one's": {"VASP": 0.999, "Quantum ESPRESSO": 0.998, "difference_percent": 0}, "scattering_potential_for_electrons_eV_ang3": {"VASP": 41, "Quantum ESPRESSO": 41, "difference_percent": 0}, "linear_strain_over_the_dopants'_density_ang3": {"VASP": 3.71, "Quantum ESPRESSO": 3.73, "difference_percent": 1}}, "run_times": ["PBEsol bands of the doped cell in Quantum ESPRESSO (60 atoms): 864 s on 32 vCPUs (AMD EPYC).", "PBEsol bands of the undoped cell in Quantum ESPRESSO (60 atoms): 692 s on 32 vCPUs (AMD EPYC)."]}